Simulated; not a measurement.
{"formula": "MnFeP4O12", "space_group": "C2/c", "property": "effective masses", "method": {"name": "r²SCAN+U without spin–orbit coupling or phonons, as the bare bands' conductivity masses, averaged over each edge's carriers at 300 K", "program": "The DFT code and BoltzTraP2 26.3.1"}, "notes": ["A carrier's mass is the harmonic mean over directions.", "The distance to the next band is the least at one k-point, among the states within 0.1 eV of the edge.", "The moments are held in their order, which a real crystal may have lost at 300 K. Another order, even of nearly the same energy, can halve or double a heavy mass.", "Values are capped at 50 mₑ. A heavier mass is only rough, and the interpolation's noise can make it far too light.", "These masses can depend strongly on the U, and with the same U two codes differed by a quarter in one of our tests. Real carriers in such a crystal may hop as small polarons, which are left out.", "The remaining notes are on the crystal's structure and ground state.", "In our tests on oxides, the gap in r²SCAN with a U missed measured ones by 0.5 eV on average, and was about as often too wide as too narrow.", "r²SCAN+U can choose the wrong magnetic order, or give one to a crystal that really has none."], "caution": "Some of these results are doubtful; see the notes after them.", "structure": {"cell": {"a": 12.066, "b": 8.459, "c": 10.008, "beta": 119.17}, "sites": [["Mn", "4e", 0, 0.5479, 0.25], ["Fe", "4c", 0.25, 0.25, 0], ["P", "8f", 0.0086, 0.232, 0.476], ["P", "8f", 0.194, 0.0043, 0.6977], ["O", "8f", 0.0393, 0.3722, 0.4135], ["O", "8f", 0.0471, 0.2538, 0.9193], ["O", "8f", 0.0826, 0.1183, 0.163], ["O", "8f", 0.1342, 0.1271, 0.5594], ["O", "8f", 0.2031, 0.4207, 0.8183], ["O", "8f", 0.2285, 0.0808, 0.8453]], "relaxed_in": "r²SCAN+U (U = 1.7 eV on Mn and 2.5 eV on Fe)", "starting_structure": "a guess, made by putting other elements into another crystal's structure, and relaxing or resizing it with learned potentials"}, "values": {"electron_mass_mₑ": "over 50", "electron_masses_by_direction_mₑ": {"along [101]": "over 50", "at 13° from [10−1]": "over 50", "along b": "over 50"}, "electron_density_of_states_mass_mₑ": 25, "effective_density_of_conduction_states_at_300_K_per_cm3": 3.2e+21, "distance_to_the_next_conduction_band_of_its_spin_eV": 0.0, "hole_mass_mₑ": "over 50", "hole_masses_by_direction_mₑ": {"along [101]": "over 50", "at 12° from [10−1]": "over 50", "along b": "over 50"}, "hole_density_of_states_mass_mₑ": 23, "effective_density_of_valence_states_at_300_K_per_cm3": 2.7e+21, "distance_to_the_next_valence_band_of_its_spin_eV": 0.0}, "ground_state": {"method": "r²SCAN+U", "program": "dft", "energy_above_hull_meV_per_atom": 0, "magnetic_order": "antiferromagnetic"}, "notes_on_the_results": {"notes": ["Electrons: 130 mₑ along [101], 1900 at 13° from [10−1] and 6400 along b, with a harmonic mean of 360. Their density-of-states mass, with all bands and valleys, is 25.4 mₑ. At the edge's own wavevector, the next band of its spin lies 0.02 eV higher. Among the states within 0.1 eV of the edge, that vertical distance falls to zero.", "Holes: 81 mₑ along [101], 6800 at 12° from [10−1] and 8300 along b, with a harmonic mean of 240. Their density-of-states mass, with all bands and valleys, is 22.6 mₑ. At the edge's own wavevector, the next band of its spin lies 0.03 eV lower. Among the states within 0.1 eV of the edge, that vertical distance falls to zero.", "The magnetic cell is twice as large as the crystal's primitive cell. That folds the bands, so the next band can be the same one, brought from another wavevector.", "The interpolation failed our checks on a uniform k-mesh of 64 points, so these masses are from one of 440, with any finer points near the band edges."], "on_the_method": {"known_error": "We have no test on magnets or on bands as narrow as its electrons' and holes', whose masses depend strongly on the functional and the U, and whose real carriers often hop as small polarons."}}, "run_times": {"this_property": ["r²SCAN+U single point with band energies, 24 runs (72 atoms, 48 k-points, spin-polarised): from 43 s (bands at 1 k-point) to 8.6 min (bands at 159 k-points) on 16 vCPUs (AMD EPYC), summing to 1.8 h.", "BoltzTraP2, band interpolation and Boltzmann transport, 3 runs (72 atoms, 16 bands): from 3 s (31 irreducible k-points) to 10 s (417 irreducible k-points) on 4 vCPUs, summing to 20 s.", "Together these used 28 vCPU-hours."]}}